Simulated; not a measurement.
{"material": "Ta₂Si on H-terminated diamond(001)", "family": "contacts to diamond", "design": {"semiconductor": "diamond", "face": "(001)", "contact": "Ta2Si", "termination": "H"}, "name": "Ta₂Si on H-terminated diamond(001)", "semiconductor": "diamond", "semiconductor_face": "(001)", "contact": "Ta2Si", "contact_structure": "CuAl₂ type", "contact_space_group": "I4/mcm", "spin": "none, so any magnetic order is left out", "terminating_element": "H", "segregated_element": null, "method": "Periodic cells of alternating semiconductor and contact, each with two interfaces and its own orientation of the contact, which takes the strain. The learned potential PET-MAD chose each cell's endings and arrangement. Our DFT code then relaxed all but the semiconductor's middle in r²SCAN (PAW, 480 eV). A barrier joins r²SCAN's Fermi level to the bulk's HSE06 band edges through the electrostatic potential in that middle, with spin–orbit coupling in the valence edge. It and the interface energy are means of the cell's two interfaces. The interface energy is against the bulk semiconductor and the strained contact, whose strain energy is the learned potential's, at the chemical potentials given, which are in the middle of any range that is left free, and against the pure element for any added atoms. That with no reservoir has each cell at the potentials that favour it least, of those that the two crystals allow. A relaxation has settled once its forces are under 0.12 eV/Å and the next step promises under 0.03 eV, or once they are under 0.35 eV/Å and two steps have gained under 0.03 eV.", "check_against_measurements": {"summary": "This method failed its comparison with measurements on such contacts. Against published hole barriers of 38 contacts on bare or terminated diamond, it was 0.62 eV off (root mean square), and 0.31 eV too high on average. The difference between two contacts or terminations was 0.66 eV off, which ties with the 0.67 eV of predicting none. Compounds and interface energies are unchecked. That comparison came before terminated faces were made to keep their order, and a rerun of most of those cases was no better. The calculated gap is 5.30 eV, against a measured 5.47 (as quoted by Baumann and Nemanich, Journal of Applied Physics 83, 2072, 1998). So these values are this method's, and aren't known to be a real contact's.", "properties": {}}, "notes": ["every interface is clean and at 0 K; the search lets the outer 3 to 4 Å of each crystal mix, which for a reactive metal can take up most or all of the contact, as that may be only 11 Å thick", "the search is short and can miss the lowest arrangement, and the barriers have no image lowering or band bending", "the k-mesh is shifted to leave out the zone's centre, so states at a band's very edge aren't sampled; a negative barrier means that the Fermi level lies in the band, and its size is rough", "VASP supplied the band edges' small steps from the k-mesh to the true extrema, and the spin–orbit shift", "each face has one terminating atom for each of its outer atoms, and the search favoured arrangements that keep that layer on it under the contact"], "electron_barrier_eV": 4.62, "hole_barrier_eV": 0.68, "hse06_band_gap_eV": 5.3, "interface_energy_J_per_m2": 3.05, "interface_energy_with_no_reservoir_J_per_m2": 3.08, "values_are": "means over the cells", "cells_without_a_result": 0, "barrier_standard_error_eV": 0.1, "barrier_standard_error_is": "from the 0.14 eV by which such a contact's cells usually scatter", "chemical_potentials_against_the_elements_eV": {"C": 0.0, "Ta": -0.46, "Si": -0.92}, "cells": [{"contact_face": "(101)", "contact_strains_percent": [3.2, -0.1], "area_angstrom2": 50.7, "formula": "C160H16Si14Ta28", "electron_barrier_eV": 4.7, "hole_barrier_eV": 0.6, "interface_energy_J_per_m2": 2.9, "k_mesh": [6, 4, 1], "largest_force_eV_per_angstrom": 0.335, "relaxation_settled": true, "thickest_mixed_layer_angstrom": 0.0, "contact_atoms": 42, "contact_atoms_over_3.6_angstrom_from_the_semiconductors": 42, "structure_from_the_learned_potential": {"lattice_angstrom": [[-5.035, 0.0, 0.0], [-2.518, -10.071, 0.0], [0.393, -4.136, 35.878]], "species": ["Ta", "Ta", "Si", "Si", "Ta", "Ta", "Ta", "Ta", "Ta", "Ta", "Si", "Si", "H", "H", "H", "H", "H", "H", "H", "H", "C", "C", "C", "C", "C", "C", "C", "C", "C", "C", "C", "C", "C", "C", "C", "C", "C", "C", "C", "C", "C", "C", "C", "C", "C", "C", "C", "C", "C", "C", "C", "C", "C", "C", "C", "C", "C", "C", "C", "C", "C", "C", "C", "C", "C", "C", "C", "C", "C", "C", "C", "C", "C", "C", "C", "C", "C", "C", "C", "C", "C", "C", "C", "C", "C", "C", "C", "C", "C", "C", "C", "C", "C", "C", "C", "C", "C", "C", "C", "C", "C", "C", "C", "C", "C", "C", "C", "C", "C", "C", "C", "C", "C", "C", "C", "C", "C", "C", "C", "C", "C", "C", "C", "C", "C", "C", "C", "C", "C", "C", "C", "C", "C", "C", "C", "C", "C", "C", "C", "C", "C", "C", "C", "C", "C", "C", "C", "C", "C", "C", "C", "C", "C", "C", "C", "C", "C", "C", "C", "C", "C", "C", "C", "C", "C", "C", "C", "C", "C", "C", "C", "C", "C", "C", "C", "C", "C", "C", "C", "C", "H", "H", "H", "H", "H", "H", "H", "H", "Si", "Si", "Ta", "Ta", "Ta", "Ta", "Ta", "Ta", "Si", "Si", "Ta", "Ta", "Ta", "Ta", "Si", "Si", "Ta", "Ta", "Ta", "Ta", "Si", "Si", "Ta", "Ta", "Ta", "Ta", "Si", "Si", "Ta", "Ta"], "cartesian_positions_angstrom": [[-2.2, -2.658, -14.011], [-3.456, -7.693, -14.01], [-4.752, -1.959, -13.691], [-6.008, -6.994, -13.689], [-5.925, -9.67, -13.271], [-4.666, -4.633, -13.27], [-0.934, -0.227, -12.175], [-2.191, -5.262, -12.174], [-4.543, -7.196, -11.644], [-3.304, -2.17, -11.64], [-2.106, -7.965, -11.554], [-0.859, -2.925, -11.555], [-3.765, -5.006, -8.964], [-3.78, -10.052, -8.956], [-3.776, -2.536, -8.957], [-6.293, -10.04, -8.96], [-1.248, -5.025, -8.954], [-3.771, -7.563, -8.949], [-1.255, -2.527, -8.937], [-6.287, -7.57, -8.946], [-3.778, -9.62, -7.949], [-3.771, -4.584, -7.953], [-1.252, -4.588, -7.949], [-3.771, -2.973, -7.942], [-1.254, -2.97, -7.939], [-6.295, -9.617, -7.949], [-3.776, -8.009, -7.941], [-6.292, -8.003, -7.942], [-5.029, -4.947, -7.145], [-2.519, -9.978, -7.14], [-5.031, -2.611, -7.136], [-2.513, -4.944, -7.141], [-2.515, -2.615, -7.136], [-5.035, -9.982, -7.139], [-2.516, -7.653, -7.135], [-5.034, -7.649, -7.133], [-5.035, -6.293, -6.322], [-5.033, -1.259, -6.321], [-2.515, -1.263, -6.32], [-2.519, -6.296, -6.324], [-5.03, -3.784, -6.155], [-2.517, -3.782, -6.152], [-2.519, -8.819, -6.146], [-5.035, -8.82, -6.147], [-3.775, -1.256, -5.391], [-1.254, -1.257, -5.389], [-3.777, -6.3, -5.392], [-6.296, -6.297, -5.394], [-1.257, -3.777, -5.299], [-3.774, -3.776, -5.299], [-6.296, -8.815, -5.295], [-3.776, -8.811, -5.292], [-1.259, -5.047, -4.454], [-3.779, -2.508, -4.452], [-3.774, -5.046, -4.455], [-6.293, -7.546, -4.452], [-3.776, -0.011, -4.447], [-1.258, -2.508, -4.452], [-3.779, -7.545, -4.448], [-1.261, -0.008, -4.45], [-5.036, -10.071, -3.561], [-5.036, -7.553, -3.561], [-5.036, -5.036, -3.561], [-2.518, -10.071, -3.561], [-2.518, -7.553, -3.561], [-2.518, -5.036, -3.561], [-2.518, -2.518, -3.561], [-5.036, -2.518, -3.561], [-5.036, -8.812, -2.67], [-5.036, -6.294, -2.67], [-5.036, -3.777, -2.67], [-2.518, -8.812, -2.67], [-2.518, -6.294, -2.67], [-2.518, -3.777, -2.67], [-2.518, -1.259, -2.67], [-5.036, -1.259, -2.67], [-1.259, -1.259, -1.78], [-3.777, -8.812, -1.78], [-3.777, -6.294, -1.78], [-3.777, -1.259, -1.78], [-6.294, -8.812, -1.78], [-6.294, -6.294, -1.78], [-1.259, -3.777, -1.78], [-3.777, -3.777, -1.78], [-3.777, -10.071, -0.89], [-3.777, -7.553, -0.89], [-3.777, -5.036, -0.89], [-3.777, 0.0, -0.89], [-6.294, -7.553, -0.89], [-6.294, -5.036, -0.89], [-1.259, -2.518, -0.89], [-3.777, -2.518, -0.89], [-5.036, -2.518, 0.0], [-2.518, -10.071, 0.0], [-2.518, -7.553, 0.0], [-2.518, -2.518, 0.0], [-5.036, -10.071, 0.0], [-5.036, -7.553, 0.0], [-5.036, -5.036, 0.0], [-2.518, -5.036, 0.0], [-5.036, -1.259, 0.89], [-2.518, -8.812, 0.89], [-2.518, -6.294, 0.89], [-2.518, -1.259, 0.89], [-5.036, -8.812, 0.89], [-5.036, -6.294, 0.89], [-5.036, -3.777, 0.89], [-2.518, -3.777, 0.89], [-3.777, -3.777, 1.78], [-3.777, -1.259, 1.78], [-6.294, -8.812, 1.78], [-1.259, -3.777, 1.78], [-1.259, -1.259, 1.78], [-3.777, -8.812, 1.78], [-3.777, -6.294, 1.78], [-6.294, -6.294, 1.78], [-3.777, -2.518, 2.67], [-6.294, -10.071, 2.67], [-6.294, -7.553, 2.67], [-1.259, -2.518, 2.67], [-3.777, -10.071, 2.67], [-3.777, -7.553, 2.67], [-3.777, -5.036, 2.67], [-1.259, -5.036, 2.67], [-2.518, -5.036, 3.561], [-2.518, -2.518, 3.561], [-5.036, -10.071, 3.561], [-5.036, -5.036, 3.561], [-5.036, -2.518, 3.561], [-2.518, -10.071, 3.561], [-2.518, -7.553, 3.561], [-5.036, -7.553, 3.561], [-5.038, -3.789, 4.455], [-2.522, -6.28, 4.452], [-2.518, -8.828, 4.45], [-2.522, -3.789, 4.452], [-5.04, -6.282, 4.449], [-2.52, -1.246, 4.448], [-5.038, -8.823, 4.447], [-5.038, -1.246, 4.448], [-3.779, -3.789, 5.346], [-1.263, -3.795, 5.349], [-6.295, -6.283, 5.344], [-3.783, -6.278, 5.344], [-6.294, -8.826, 5.339], [-1.26, -1.247, 5.339], [-3.781, -8.824, 5.343], [-3.781, -1.245, 5.336], [-6.297, -7.556, 6.178], [-3.781, -2.516, 6.18], [-3.78, -7.551, 6.181], [-1.262, -2.518, 6.186], [-6.297, -10.071, 6.273], [-1.264, -5.04, 6.288], [-3.785, -5.037, 6.286], [-3.779, -10.072, 6.28], [-5.039, -7.55, 7.031], [-5.04, -2.522, 7.032], [-2.521, -2.52, 7.035], [-2.521, -7.55, 7.029], [-0.006, 0.0, 7.2], [-5.038, -5.039, 7.21], [-5.04, -10.07, 7.202], [-2.521, -5.037, 7.21], [-5.039, -1.351, 8.015], [-5.04, -6.385, 8.019], [-2.52, -6.387, 8.017], [-2.522, -8.719, 8.018], [-5.038, -8.718, 8.02], [-2.52, -1.351, 8.019], [-2.525, -3.685, 8.02], [-5.046, -3.687, 8.022], [-1.265, -3.324, 8.83], [-6.299, -6.742, 8.826], [-3.78, -8.359, 8.822], [-3.785, -1.708, 8.822], [-6.297, -8.352, 8.823], [-3.78, -3.316, 8.828], [-3.779, -6.748, 8.825], [-1.264, -1.718, 8.825], [-3.787, -1.275, 9.822], [-1.27, -3.746, 9.843], [-3.778, -8.784, 9.834], [-3.776, -6.316, 9.827], [-6.301, -6.311, 9.831], [-1.26, -1.294, 9.833], [-6.299, -8.793, 9.839], [-3.778, -3.747, 9.847], [-4.442, -6.147, 12.372], [-3.181, -1.112, 12.374], [-5.682, -8.596, 12.48], [-4.43, -3.558, 12.483], [-0.672, -0.336, 13.059], [-1.931, -5.369, 13.062], [-3.113, -7.811, 14.085], [-1.855, -2.776, 14.089], [-5.605, -7.067, 14.518], [-4.346, -2.03, 14.52], [-4.328, -4.768, 14.839], [-5.588, -9.802, 14.841], [-0.635, -0.392, 16.085], [-1.892, -5.428, 16.084], [-5.624, -3.071, 16.416], [-6.885, -8.106, 16.416], [-3.097, -2.352, 16.795], [-4.356, -7.387, 16.793], [-5.602, -9.838, 17.999], [-4.343, -4.803, 18.0], [-1.82, -4.076, 18.362], [-3.08, -9.111, 18.361], [-0.518, -1.732, 18.705], [-1.777, -6.767, 18.705], [-3.11, -2.387, 19.933], [-4.37, -7.423, 19.933], [-3.076, -5.069, 20.293], [-1.817, -0.034, 20.293], [-5.58, -4.344, 20.65], [-6.838, -9.38, 20.649]]}, "structure_relaxed_in_r2scan": {"lattice_angstrom": [[-5.035, 0.0, 0.0], [-2.518, -10.071, 0.0], [0.362, -4.102, 36.149]], "species": ["Ta", "Ta", "Si", "Si", "Ta", "Ta", "Ta", "Ta", "Ta", "Ta", "Si", "Si", "H", "H", "H", "H", "H", "H", "H", "H", "C", "C", "C", "C", "C", "C", "C", "C", "C", "C", "C", "C", "C", "C", "C", "C", "C", "C", "C", "C", "C", "C", "C", "C", "C", "C", "C", "C", "C", "C", "C", "C", "C", "C", "C", "C", "C", "C", "C", "C", "C", "C", "C", "C", "C", "C", "C", "C", "C", "C", "C", "C", "C", "C", "C", "C", "C", "C", "C", "C", "C", "C", "C", "C", "C", "C", "C", "C", "C", "C", "C", "C", "C", "C", "C", "C", "C", "C", "C", "C", "C", "C", "C", "C", "C", "C", "C", "C", "C", "C", "C", "C", "C", "C", "C", "C", "C", "C", "C", "C", "C", "C", "C", "C", "C", "C", "C", "C", "C", "C", "C", "C", "C", "C", "C", "C", "C", "C", "C", "C", "C", "C", "C", "C", "C", "C", "C", "C", "C", "C", "C", "C", "C", "C", "C", "C", "C", "C", "C", "C", "C", "C", "C", "C", "C", "C", "C", "C", "C", "C", "C", "C", "C", "C", "C", "C", "C", "C", "C", "C", "H", "H", "H", "H", "H", "H", "H", "H", "Si", "Si", "Ta", "Ta", "Ta", "Ta", "Ta", "Ta", "Si", "Si", "Ta", "Ta", "Ta", "Ta", "Si", "Si", "Ta", "Ta", "Ta", "Ta", "Si", "Si", "Ta", "Ta", "Ta", "Ta", "Si", "Si", "Ta", "Ta"], "cartesian_positions_angstrom": [[-2.205, -2.653, -14.185], [-3.462, -7.689, -14.183], [-4.736, -1.97, -13.843], [-5.993, -7.005, -13.842], [-5.906, -9.695, -13.433], [-4.646, -4.657, -13.433], [-0.946, -0.292, -12.297], [-2.204, -5.328, -12.297], [-4.59, -7.24, -11.777], [-3.34, -2.211, -11.777], [-2.147, -8.014, -11.763], [-0.893, -2.976, -11.763], [-3.774, -5.0, -8.955], [-3.77, -10.043, -8.954], [-3.78, -2.534, -8.957], [-6.296, -10.042, -8.951], [-1.267, -5.004, -8.952], [-3.767, -7.58, -8.95], [-1.27, -2.546, -8.956], [-6.294, -7.583, -8.945], [-3.776, -9.626, -7.94], [-3.774, -4.585, -7.942], [-1.259, -4.586, -7.941], [-3.776, -2.966, -7.942], [-1.26, -2.965, -7.946], [-6.292, -9.625, -7.939], [-3.775, -8.006, -7.935], [-6.291, -8.004, -7.934], [-5.033, -4.943, -7.136], [-2.516, -9.985, -7.133], [-5.036, -2.606, -7.136], [-2.518, -4.946, -7.137], [-2.519, -2.604, -7.136], [-5.034, -9.983, -7.132], [-2.515, -7.639, -7.13], [-5.032, -7.64, -7.129], [-5.034, -6.29, -6.324], [-5.032, -1.263, -6.324], [-2.515, -1.259, -6.324], [-2.518, -6.291, -6.326], [-5.036, -3.775, -6.141], [-2.518, -3.776, -6.141], [-2.518, -8.813, -6.141], [-5.035, -8.814, -6.14], [-3.773, -1.257, -5.394], [-1.256, -1.258, -5.395], [-3.775, -6.293, -5.394], [-6.294, -6.292, -5.396], [-1.257, -3.776, -5.292], [-3.78, -3.776, -5.291], [-6.293, -8.812, -5.292], [-3.778, -8.815, -5.291], [-1.259, -5.041, -4.451], [-3.777, -2.508, -4.45], [-3.777, -5.044, -4.45], [-6.295, -7.544, -4.452], [-3.777, -0.006, -4.45], [-1.259, -2.51, -4.451], [-3.775, -7.546, -4.452], [-1.258, -0.009, -4.449], [-5.036, -10.071, -3.561], [-5.036, -7.553, -3.561], [-5.036, -5.036, -3.561], [-2.518, -10.071, -3.561], [-2.518, -7.553, -3.561], [-2.518, -5.036, -3.561], [-2.518, -2.518, -3.561], [-5.036, -2.518, -3.561], [-5.036, -8.812, -2.67], [-5.036, -6.294, -2.67], [-5.036, -3.777, -2.67], [-2.518, -8.812, -2.67], [-2.518, -6.294, -2.67], [-2.518, -3.777, -2.67], [-2.518, -1.259, -2.67], [-5.036, -1.259, -2.67], [-1.259, -1.259, -1.78], [-3.777, -8.812, -1.78], [-3.777, -6.294, -1.78], [-3.777, -1.259, -1.78], [-6.294, -8.812, -1.78], [-6.294, -6.294, -1.78], [-1.259, -3.777, -1.78], [-3.777, -3.777, -1.78], [-3.777, -10.071, -0.89], [-3.777, -7.553, -0.89], [-3.777, -5.036, -0.89], [-3.777, 0.0, -0.89], [-6.294, -7.553, -0.89], [-6.294, -5.036, -0.89], [-1.259, -2.518, -0.89], [-3.777, -2.518, -0.89], [-5.036, -2.518, 0.0], [-2.518, -10.071, 0.0], [-2.518, -7.553, 0.0], [-2.518, -2.518, 0.0], [-5.036, -10.071, 0.0], [-5.036, -7.553, 0.0], [-5.036, -5.036, 0.0], [-2.518, -5.036, 0.0], [-5.036, -1.259, 0.89], [-2.518, -8.812, 0.89], [-2.518, -6.294, 0.89], [-2.518, -1.259, 0.89], [-5.036, -8.812, 0.89], [-5.036, -6.294, 0.89], [-5.036, -3.777, 0.89], [-2.518, -3.777, 0.89], [-3.777, -3.777, 1.78], [-3.777, -1.259, 1.78], [-6.294, -8.812, 1.78], [-1.259, -3.777, 1.78], [-1.259, -1.259, 1.78], [-3.777, -8.812, 1.78], [-3.777, -6.294, 1.78], [-6.294, -6.294, 1.78], [-3.777, -2.518, 2.67], [-6.294, -10.071, 2.67], [-6.294, -7.553, 2.67], [-1.259, -2.518, 2.67], [-3.777, -10.071, 2.67], [-3.777, -7.553, 2.67], [-3.777, -5.036, 2.67], [-1.259, -5.036, 2.67], [-2.518, -5.036, 3.561], [-2.518, -2.518, 3.561], [-5.036, -10.071, 3.561], [-5.036, -5.036, 3.561], [-5.036, -2.518, 3.561], [-2.518, -10.071, 3.561], [-2.518, -7.553, 3.561], [-5.036, -7.553, 3.561], [-5.034, -3.791, 4.449], [-2.516, -6.28, 4.452], [-2.519, -8.826, 4.453], [-2.517, -3.792, 4.45], [-5.035, -6.277, 4.45], [-2.517, -1.243, 4.453], [-5.036, -8.828, 4.452], [-5.036, -1.246, 4.454], [-3.775, -3.789, 5.337], [-1.258, -3.789, 5.336], [-6.294, -6.281, 5.339], [-3.775, -6.287, 5.336], [-6.294, -8.822, 5.341], [-1.259, -1.245, 5.344], [-3.777, -8.825, 5.34], [-3.776, -1.245, 5.343], [-6.292, -7.552, 6.18], [-3.776, -2.518, 6.178], [-3.774, -7.555, 6.18], [-1.256, -2.52, 6.176], [-6.298, -10.068, 6.293], [-1.259, -5.034, 6.288], [-3.776, -5.037, 6.285], [-3.781, -10.068, 6.29], [-5.035, -7.554, 7.031], [-5.032, -2.516, 7.03], [-2.516, -2.518, 7.027], [-2.514, -7.556, 7.03], [-0.003, 0.002, 7.22], [-5.036, -5.033, 7.218], [-5.038, -10.067, 7.22], [-2.521, -5.037, 7.217], [-5.037, -1.346, 8.019], [-5.033, -6.382, 8.02], [-2.52, -6.385, 8.017], [-2.52, -8.722, 8.03], [-5.035, -8.722, 8.03], [-2.518, -1.346, 8.018], [-2.518, -3.688, 8.025], [-5.034, -3.687, 8.023], [-1.259, -3.324, 8.83], [-6.296, -6.738, 8.825], [-3.777, -8.361, 8.84], [-3.776, -1.698, 8.828], [-6.293, -8.363, 8.837], [-3.782, -3.319, 8.826], [-3.773, -6.741, 8.822], [-1.258, -1.701, 8.831], [-3.779, -1.266, 9.83], [-1.262, -3.748, 9.844], [-3.781, -8.774, 9.859], [-3.762, -6.314, 9.826], [-6.292, -6.317, 9.834], [-1.262, -1.279, 9.841], [-6.297, -8.794, 9.857], [-3.766, -3.745, 9.85], [-4.398, -6.102, 12.516], [-3.134, -1.067, 12.521], [-5.552, -8.536, 12.553], [-4.301, -3.499, 12.555], [-0.621, -0.311, 13.144], [-1.882, -5.344, 13.144], [-3.098, -7.795, 14.17], [-1.834, -2.759, 14.172], [-5.593, -7.053, 14.606], [-4.331, -2.018, 14.608], [-4.326, -4.723, 14.941], [-5.585, -9.757, 14.941], [-0.601, -0.368, 16.19], [-1.859, -5.402, 16.19], [-5.633, -3.041, 16.502], [-6.894, -8.076, 16.501], [-3.108, -2.347, 16.892], [-4.369, -7.382, 16.891], [-5.603, -9.772, 18.108], [-4.344, -4.737, 18.108], [-1.817, -4.048, 18.464], [-3.077, -9.084, 18.464], [-0.553, -1.699, 18.779], [-1.813, -6.734, 18.778], [-3.096, -2.36, 20.05], [-4.356, -7.395, 20.05], [-3.096, -5.04, 20.394], [-1.837, -0.005, 20.394], [-5.603, -4.343, 20.756], [-6.861, -9.379, 20.757]]}}, {"contact_face": "(310)", "contact_strains_percent": [3.3, -0.4], "area_angstrom2": 50.7, "formula": "C160H16Si14Ta27", "electron_barrier_eV": 4.54, "hole_barrier_eV": 0.76, "interface_energy_J_per_m2": 3.19, "k_mesh": [6, 4, 1], "largest_force_eV_per_angstrom": 0.335, "relaxation_settled": true, "thickest_mixed_layer_angstrom": 0.0, "contact_atoms": 41, "contact_atoms_over_3.6_angstrom_from_the_semiconductors": 40, "structure_from_the_learned_potential": {"lattice_angstrom": [[-5.035, 0.0, 0.0], [-2.518, -10.071, 0.0], [2.492, 2.876, 35.785]], "species": ["Ta", "Ta", "Si", "Si", "Ta", "Ta", "Ta", "Ta", "Ta", "Si", "Si", "H", "H", "H", "H", "H", "H", "H", "H", "C", "C", "C", "C", "C", "C", "C", "C", "C", "C", "C", "C", "C", "C", "C", "C", "C", "C", "C", "C", "C", "C", "C", "C", "C", "C", "C", "C", "C", "C", "C", "C", "C", "C", "C", "C", "C", "C", "C", "C", "C", "C", "C", "C", "C", "C", "C", "C", "C", "C", "C", "C", "C", "C", "C", "C", "C", "C", "C", "C", "C", "C", "C", "C", "C", "C", "C", "C", "C", "C", "C", "C", "C", "C", "C", "C", "C", "C", "C", "C", "C", "C", "C", "C", "C", "C", "C", "C", "C", "C", "C", "C", "C", "C", "C", "C", "C", "C", "C", "C", "C", "C", "C", "C", "C", "C", "C", "C", "C", "C", "C", "C", "C", "C", "C", "C", "C", "C", "C", "C", "C", "C", "C", "C", "C", "C", "C", "C", "C", "C", "C", "C", "C", "C", "C", "C", "C", "C", "C", "C", "C", "C", "C", "C", "C", "C", "C", "C", "C", "C", "C", "C", "C", "C", "C", "C", "C", "C", "C", "C", "H", "H", "H", "H", "H", "H", "H", "H", "Ta", "Si", "Ta", "Si", "Ta", "Ta", "Ta", "Ta", "Si", "Si", "Ta", "Ta", "Ta", "Ta", "Si", "Si", "Ta", "Ta", "Ta", "Ta", "Si", "Si", "Ta", "Ta", "Ta", "Ta", "Si", "Si", "Ta", "Ta"], "cartesian_positions_angstrom": [[-3.832, -6.062, -13.839], [-3.831, -9.503, -13.746], [-2.539, -1.777, -13.395], [-5.124, -1.776, -13.393], [-1.316, -4.21, -13.231], [-6.35, -7.444, -13.088], [-3.833, -3.579, -12.092], [-6.338, -9.945, -12.12], [-3.85, -8.062, -11.55], [-2.575, -5.765, -11.435], [-5.096, -5.76, -11.425], [-6.291, -10.04, -8.947], [-1.261, -2.557, -8.952], [-3.774, -2.539, -8.952], [-3.766, -7.562, -8.942], [-3.768, -10.053, -8.94], [-6.288, -7.57, -8.936], [-3.77, -5.021, -8.927], [-1.257, -5.032, -8.936], [-6.291, -9.616, -7.932], [-3.772, -4.584, -7.931], [-1.26, -2.974, -7.94], [-3.779, -2.97, -7.941], [-6.289, -8.0, -7.934], [-3.77, -8.008, -7.931], [-3.772, -9.62, -7.932], [-1.257, -4.592, -7.938], [-5.032, -9.974, -7.127], [-2.513, -9.974, -7.127], [-2.512, -7.644, -7.128], [-5.036, -2.61, -7.131], [-2.52, -2.612, -7.134], [-5.031, -7.643, -7.125], [-2.514, -4.939, -7.12], [-5.033, -4.937, -7.123], [-2.518, -1.26, -6.316], [-5.035, -1.258, -6.316], [-5.032, -6.289, -6.315], [-2.513, -6.294, -6.315], [-5.037, -8.808, -6.137], [-2.52, -8.806, -6.139], [-2.521, -3.772, -6.138], [-5.04, -3.772, -6.137], [-1.257, -1.257, -5.385], [-3.778, -1.263, -5.386], [-6.29, -6.296, -5.387], [-3.774, -6.296, -5.389], [-3.78, -3.772, -5.291], [-6.297, -8.811, -5.289], [-1.263, -3.776, -5.291], [-3.778, -8.812, -5.288], [-1.26, -2.51, -4.45], [-3.777, -0.01, -4.45], [-3.776, -5.044, -4.452], [-3.776, -7.543, -4.448], [-3.778, -2.509, -4.444], [-6.294, -5.045, -4.449], [-6.293, -7.543, -4.447], [-1.26, -0.008, -4.446], [-5.036, -10.071, -3.561], [-5.036, -7.553, -3.561], [-5.036, -5.036, -3.561], [-2.518, -10.071, -3.561], [-2.518, -7.553, -3.561], [-2.518, -5.036, -3.561], [-2.518, -2.518, -3.561], [-5.036, -2.518, -3.561], [-5.036, -8.812, -2.67], [-5.036, -6.294, -2.67], [-5.036, -3.777, -2.67], [-2.518, -8.812, -2.67], [-2.518, -6.294, -2.67], [-2.518, -3.777, -2.67], [-2.518, -1.259, -2.67], [-5.036, -1.259, -2.67], [-1.259, -1.259, -1.78], [-3.777, -8.812, -1.78], [-3.777, -6.294, -1.78], [-3.777, -1.259, -1.78], [-6.294, -8.812, -1.78], [-6.294, -6.294, -1.78], [-1.259, -3.777, -1.78], [-3.777, -3.777, -1.78], [-3.777, -10.071, -0.89], [-3.777, -7.553, -0.89], [-3.777, -5.036, -0.89], [-3.777, 0.0, -0.89], [-6.294, -7.553, -0.89], [-6.294, -5.036, -0.89], [-1.259, -2.518, -0.89], [-3.777, -2.518, -0.89], [-5.036, -2.518, 0.0], [-2.518, -10.071, 0.0], [-2.518, -7.553, 0.0], [-2.518, -2.518, 0.0], [-5.036, -10.071, 0.0], [-5.036, -7.553, 0.0], [-5.036, -5.036, 0.0], [-2.518, -5.036, 0.0], [-5.036, -1.259, 0.89], [-2.518, -8.812, 0.89], [-2.518, -6.294, 0.89], [-2.518, -1.259, 0.89], [-5.036, -8.812, 0.89], [-5.036, -6.294, 0.89], [-5.036, -3.777, 0.89], [-2.518, -3.777, 0.89], [-3.777, -3.777, 1.78], [-3.777, -1.259, 1.78], [-6.294, -8.812, 1.78], [-1.259, -3.777, 1.78], [-1.259, -1.259, 1.78], [-3.777, -8.812, 1.78], [-3.777, -6.294, 1.78], [-6.294, -6.294, 1.78], [-3.777, -2.518, 2.67], [-6.294, -10.071, 2.67], [-6.294, -7.553, 2.67], [-1.259, -2.518, 2.67], [-3.777, -10.071, 2.67], [-3.777, -7.553, 2.67], [-3.777, -5.036, 2.67], [-1.259, -5.036, 2.67], [-2.518, -5.036, 3.561], [-2.518, -2.518, 3.561], [-5.036, -10.071, 3.561], [-5.036, -5.036, 3.561], [-5.036, -2.518, 3.561], [-2.518, -10.071, 3.561], [-2.518, -7.553, 3.561], [-5.036, -7.553, 3.561], [-5.044, -1.246, 4.448], [-5.039, -6.28, 4.452], [-2.525, -1.246, 4.448], [-5.042, -3.791, 4.449], [-2.524, -3.79, 4.452], [-5.036, -8.826, 4.45], [-2.522, -8.825, 4.452], [-2.52, -6.281, 4.451], [-3.784, -3.79, 5.345], [-6.296, -8.827, 5.339], [-1.267, -1.252, 5.34], [-3.784, -1.245, 5.338], [-6.298, -6.278, 5.34], [-1.264, -3.797, 5.34], [-3.78, -8.829, 5.343], [-3.778, -6.278, 5.342], [-3.783, -2.515, 6.183], [-6.294, -7.551, 6.177], [-3.779, -7.554, 6.176], [-1.265, -2.526, 6.178], [-3.786, -0.003, 6.282], [-3.781, -5.037, 6.289], [-1.266, -0.005, 6.281], [-6.298, -5.036, 6.285], [-5.036, -7.549, 7.03], [-5.042, -2.514, 7.03], [-2.523, -2.516, 7.03], [-2.52, -7.555, 7.025], [-2.527, 0.002, 7.204], [-5.043, 0.004, 7.208], [-5.042, -5.037, 7.21], [-2.521, -5.038, 7.21], [-5.044, -8.718, 8.012], [-2.52, -8.717, 8.015], [-2.527, -1.348, 8.014], [-2.523, -3.683, 8.018], [-5.038, -6.387, 8.026], [-5.046, -3.682, 8.018], [-2.517, -6.392, 8.02], [-5.047, -1.349, 8.015], [-3.784, -8.362, 8.815], [-3.786, -3.313, 8.817], [-6.295, -6.752, 8.835], [-3.777, -6.752, 8.828], [-6.298, -8.367, 8.833], [-1.266, -3.32, 8.824], [-3.787, -1.698, 8.822], [-1.269, -1.706, 8.821], [-3.782, -8.803, 9.809], [-6.296, -8.808, 9.831], [-3.786, -1.25, 9.821], [-6.289, -6.328, 9.843], [-3.784, -3.772, 9.831], [-1.268, -1.269, 9.828], [-1.263, -3.75, 9.83], [-3.78, -6.313, 9.842], [-3.858, -3.474, 12.433], [-5.086, -9.016, 12.492], [-3.863, -6.585, 12.57], [-2.641, -9.02, 12.499], [-1.346, -1.281, 13.046], [-1.342, -4.642, 13.126], [-6.378, -7.326, 14.11], [-3.859, -0.529, 14.235], [-5.107, -2.918, 14.622], [-2.618, -2.92, 14.623], [-3.861, -5.278, 14.843], [-3.862, -8.706, 14.912], [-1.34, -1.184, 16.152], [-1.341, -4.604, 16.252], [-2.588, -6.972, 16.48], [-5.136, -6.973, 16.481], [-6.378, -9.328, 16.751], [-3.859, -2.634, 16.9], [-3.858, -5.242, 18.072], [-3.858, -8.602, 18.153], [-2.604, -0.89, 18.45], [-5.117, -0.891, 18.451], [-1.343, -3.255, 18.716], [-6.377, -6.678, 18.793], [-6.374, -9.241, 20.053], [-3.858, -2.582, 20.088], [-5.114, -4.934, 20.363], [-2.607, -4.935, 20.364], [-3.857, -7.345, 20.651], [-1.34, -0.583, 20.754]]}, "structure_relaxed_in_r2scan": {"lattice_angstrom": [[-5.035, 0.0, 0.0], [-2.518, -10.071, 0.0], [2.492, 2.85, 35.766]], "species": ["Ta", "Ta", "Si", "Si", "Ta", "Ta", "Ta", "Ta", "Ta", "Si", "Si", "H", "H", "H", "H", "H", "H", "H", "H", "C", "C", "C", "C", "C", "C", "C", "C", "C", "C", "C", "C", "C", "C", "C", "C", "C", "C", "C", "C", "C", "C", "C", "C", "C", "C", "C", "C", "C", "C", "C", "C", "C", "C", "C", "C", "C", "C", "C", "C", "C", "C", "C", "C", "C", "C", "C", "C", "C", "C", "C", "C", "C", "C", "C", "C", "C", "C", "C", "C", "C", "C", "C", "C", "C", "C", "C", "C", "C", "C", "C", "C", "C", "C", "C", "C", "C", "C", "C", "C", "C", "C", "C", "C", "C", "C", "C", "C", "C", "C", "C", "C", "C", "C", "C", "C", "C", "C", "C", "C", "C", "C", "C", "C", "C", "C", "C", "C", "C", "C", "C", "C", "C", "C", "C", "C", "C", "C", "C", "C", "C", "C", "C", "C", "C", "C", "C", "C", "C", "C", "C", "C", "C", "C", "C", "C", "C", "C", "C", "C", "C", "C", "C", "C", "C", "C", "C", "C", "C", "C", "C", "C", "C", "C", "C", "C", "C", "C", "C", "C", "H", "H", "H", "H", "H", "H", "H", "H", "Ta", "Si", "Ta", "Si", "Ta", "Ta", "Ta", "Ta", "Si", "Si", "Ta", "Ta", "Ta", "Ta", "Si", "Si", "Ta", "Ta", "Ta", "Ta", "Si", "Si", "Ta", "Ta", "Ta", "Ta", "Si", "Si", "Ta", "Ta"], "cartesian_positions_angstrom": [[-3.834, -6.053, -13.846], [-3.836, -9.489, -13.79], [-2.516, -1.797, -13.371], [-5.135, -1.783, -13.361], [-1.31, -4.21, -13.218], [-6.35, -7.385, -13.06], [-3.831, -3.554, -12.081], [-6.309, -9.934, -12.222], [-3.846, -8.004, -11.606], [-2.618, -5.727, -11.47], [-5.044, -5.724, -11.459], [-6.288, -10.058, -8.964], [-1.259, -2.559, -8.962], [-3.774, -2.55, -8.957], [-3.771, -7.555, -8.951], [-3.775, -10.061, -8.96], [-6.293, -7.587, -8.962], [-3.775, -5.02, -8.946], [-1.257, -5.018, -8.96], [-6.29, -9.628, -7.952], [-3.774, -4.594, -7.941], [-1.26, -2.978, -7.95], [-3.775, -2.973, -7.942], [-6.293, -8.002, -7.949], [-3.774, -8.007, -7.942], [-3.777, -9.632, -7.95], [-1.258, -4.6, -7.95], [-5.034, -9.99, -7.136], [-2.515, -9.986, -7.138], [-2.514, -7.639, -7.133], [-5.038, -2.613, -7.141], [-2.515, -2.614, -7.138], [-5.036, -7.641, -7.134], [-2.515, -4.947, -7.131], [-5.036, -4.946, -7.133], [-2.52, -1.267, -6.334], [-5.033, -1.264, -6.33], [-5.035, -6.292, -6.324], [-2.516, -6.291, -6.32], [-5.032, -8.816, -6.148], [-2.518, -8.814, -6.146], [-2.517, -3.779, -6.142], [-5.033, -3.778, -6.144], [-1.262, -1.265, -5.406], [-3.773, -1.261, -5.401], [-6.292, -6.296, -5.394], [-3.777, -6.296, -5.396], [-3.775, -3.778, -5.291], [-6.292, -8.811, -5.295], [-1.257, -3.781, -5.294], [-3.776, -8.816, -5.292], [-1.259, -2.511, -4.454], [-3.778, -0.011, -4.455], [-3.777, -5.048, -4.449], [-3.777, -7.545, -4.452], [-3.777, -2.508, -4.452], [-6.294, -5.048, -4.448], [-6.294, -7.544, -4.45], [-1.257, -0.018, -4.455], [-5.036, -10.071, -3.561], [-5.036, -7.553, -3.561], [-5.036, -5.036, -3.561], [-2.518, -10.071, -3.561], [-2.518, -7.553, -3.561], [-2.518, -5.036, -3.561], [-2.518, -2.518, -3.561], [-5.036, -2.518, -3.561], [-5.036, -8.812, -2.67], [-5.036, -6.294, -2.67], [-5.036, -3.777, -2.67], [-2.518, -8.812, -2.67], [-2.518, -6.294, -2.67], [-2.518, -3.777, -2.67], [-2.518, -1.259, -2.67], [-5.036, -1.259, -2.67], [-1.259, -1.259, -1.78], [-3.777, -8.812, -1.78], [-3.777, -6.294, -1.78], [-3.777, -1.259, -1.78], [-6.294, -8.812, -1.78], [-6.294, -6.294, -1.78], [-1.259, -3.777, -1.78], [-3.777, -3.777, -1.78], [-3.777, -10.071, -0.89], [-3.777, -7.553, -0.89], [-3.777, -5.036, -0.89], [-3.777, 0.0, -0.89], [-6.294, -7.553, -0.89], [-6.294, -5.036, -0.89], [-1.259, -2.518, -0.89], [-3.777, -2.518, -0.89], [-5.036, -2.518, 0.0], [-2.518, -10.071, 0.0], [-2.518, -7.553, 0.0], [-2.518, -2.518, 0.0], [-5.036, -10.071, 0.0], [-5.036, -7.553, 0.0], [-5.036, -5.036, 0.0], [-2.518, -5.036, 0.0], [-5.036, -1.259, 0.89], [-2.518, -8.812, 0.89], [-2.518, -6.294, 0.89], [-2.518, -1.259, 0.89], [-5.036, -8.812, 0.89], [-5.036, -6.294, 0.89], [-5.036, -3.777, 0.89], [-2.518, -3.777, 0.89], [-3.777, -3.777, 1.78], [-3.777, -1.259, 1.78], [-6.294, -8.812, 1.78], [-1.259, -3.777, 1.78], [-1.259, -1.259, 1.78], [-3.777, -8.812, 1.78], [-3.777, -6.294, 1.78], [-6.294, -6.294, 1.78], [-3.777, -2.518, 2.67], [-6.294, -10.071, 2.67], [-6.294, -7.553, 2.67], [-1.259, -2.518, 2.67], [-3.777, -10.071, 2.67], [-3.777, -7.553, 2.67], [-3.777, -5.036, 2.67], [-1.259, -5.036, 2.67], [-2.518, -5.036, 3.561], [-2.518, -2.518, 3.561], [-5.036, -10.071, 3.561], [-5.036, -5.036, 3.561], [-5.036, -2.518, 3.561], [-2.518, -10.071, 3.561], [-2.518, -7.553, 3.561], [-5.036, -7.553, 3.561], [-5.035, -1.247, 4.449], [-5.038, -6.28, 4.452], [-2.52, -1.246, 4.451], [-5.035, -3.789, 4.45], [-2.517, -3.791, 4.449], [-5.035, -8.826, 4.454], [-2.518, -8.825, 4.451], [-2.519, -6.28, 4.452], [-3.775, -3.795, 5.34], [-6.296, -8.826, 5.345], [-1.259, -1.242, 5.342], [-3.778, -1.246, 5.342], [-6.296, -6.283, 5.344], [-1.259, -3.788, 5.343], [-3.775, -8.822, 5.343], [-3.778, -6.28, 5.342], [-3.776, -2.52, 6.176], [-6.295, -7.553, 6.183], [-3.775, -7.55, 6.18], [-1.257, -2.516, 6.182], [-3.78, -0.004, 6.288], [-3.778, -5.036, 6.292], [-1.263, 0.003, 6.288], [-6.301, -5.035, 6.29], [-5.034, -7.559, 7.03], [-5.032, -2.517, 7.035], [-2.52, -2.516, 7.033], [-2.519, -7.549, 7.032], [-2.523, -0.007, 7.213], [-5.038, -0.007, 7.212], [-5.039, -5.032, 7.219], [-2.522, -5.029, 7.222], [-5.037, -8.731, 8.019], [-2.518, -8.728, 8.011], [-2.518, -1.35, 8.033], [-2.515, -3.684, 8.033], [-5.035, -6.384, 8.022], [-5.041, -3.686, 8.036], [-2.519, -6.378, 8.027], [-5.037, -1.35, 8.032], [-3.776, -8.371, 8.822], [-3.777, -3.32, 8.833], [-6.295, -6.746, 8.826], [-3.778, -6.751, 8.826], [-6.297, -8.366, 8.824], [-1.261, -3.328, 8.844], [-3.779, -1.698, 8.849], [-1.26, -1.709, 8.839], [-3.777, -8.8, 9.824], [-6.292, -8.794, 9.83], [-3.777, -1.263, 9.854], [-6.295, -6.319, 9.836], [-3.776, -3.782, 9.844], [-1.26, -1.274, 9.847], [-1.257, -3.762, 9.851], [-3.774, -6.313, 9.843], [-3.846, -3.503, 12.402], [-5.037, -9.014, 12.559], [-3.85, -6.53, 12.521], [-2.67, -9.014, 12.552], [-1.337, -1.289, 13.051], [-1.335, -4.675, 13.063], [-6.373, -7.33, 14.075], [-3.856, -0.58, 14.184], [-5.104, -2.952, 14.599], [-2.604, -2.954, 14.602], [-3.856, -5.28, 14.859], [-3.852, -8.691, 14.938], [-1.34, -1.227, 16.117], [-1.333, -4.627, 16.223], [-2.575, -6.972, 16.451], [-5.132, -6.974, 16.451], [-6.371, -9.326, 16.73], [-3.858, -2.6, 16.887], [-3.853, -5.282, 18.043], [-3.854, -8.577, 18.124], [-2.6, -0.863, 18.424], [-5.11, -0.861, 18.425], [-1.337, -3.209, 18.693], [-6.372, -6.663, 18.751], [-6.368, -9.221, 20.048], [-3.854, -2.587, 20.049], [-5.106, -4.94, 20.334], [-2.604, -4.941, 20.332], [-3.858, -7.376, 20.705], [-1.338, -0.577, 20.706]]}}], "notes_on_the_results": {"notes": ["the search could add or remove atoms at the chemical potentials given, as if from a reservoir, and the interface energy includes what that gained; had the two crystals been their only source, with pure elements left over, the same cells would give 3.08 J/m², or less if those elements reacted in turn"]}, "run_times": ["structure search with the learned potential PET-MAD, 2 runs (217 to 218 atoms): 1,422 to 2,103 s each on 16 vCPUs (AMD EPYC).", "r²SCAN relaxation in our DFT code, 2 runs (217 to 218 atoms): 444 to 501 s each on 16 vCPUs (AMD EPYC).", "r²SCAN single point in our DFT code, 2 runs (217 to 218 atoms): 610 to 677 s each on 16 vCPUs (AMD EPYC)."]}